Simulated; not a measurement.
{"formula": "C11H9FN2O2", "space_group": "P-1", "property": "orbital make-up of the electronic states", "method": {"name": "r²SCAN+rVV10, with Löwdin's projections of the states", "program": "our DFT code", "known_error": "In our tests on 61 crystals, our DFT code and VASP agreed within 0.05 eV on a centre and 1 point on a share nine times in ten, but another choice of orbitals often changes a share by 10 to 60% of itself, and typically moves a centre by 0.1 eV, or by 0.3 for an early metal's d and 0.7 for a metal's p."}, "notes": ["Our DFT code projects the states on free atoms' orbitals, made orthogonal by Löwdin's method, and our own script averages over energy, so counts and shares are approximate.", "A shell's centre is the mean energy of the middle 80% of its filled states, over all its element's atoms, and its marks are the means around their 10% and 90% points. Its count includes its share of the bonds, so a formally empty shell has one too.", "Energies are from the valence-band top, and states are counted down to −12 eV. A shell may have gaps between its marks, so its centre is a mean and needn't be a level. Weight in a distant band can pull a mark far out, and the centre too.", "The shares of the highest filled and the lowest empty state are means over any states that are degenerate with them. Those within 0.3 eV can differ, since a flatter band nearby can outweigh that state.", "The rest of the states lies in shells that aren't named, such as most elements' outer s, or in no orbital, as between the atoms.", "The remaining notes are on the crystal's structure and ground state.", "In a crystal of molecules, the gap in r²SCAN+rVV10 was typically 35 to 45% narrower than by G₀W₀ in our tests."], "caution": "Some of these results are doubtful; see the notes after them.", "structure": {"cell": {"a": 5.845, "b": 8.368, "c": 10.089, "alpha": 107.42, "beta": 93.32, "gamma": 97.67}, "sites": [["C", "2i", 0.0357, 0.145, 0.2725], ["C", "2i", 0.0731, 0.9889, 0.2705], ["C", "2i", 0.0712, 0.1122, 0.6641], ["C", "2i", 0.1926, 0.6202, 0.6676], ["C", "2i", 0.257, 0.3635, 0.0237], ["C", "2i", 0.2919, 0.4907, 0.1521], ["C", "2i", 0.2984, 0.8761, 0.6036], ["C", "2i", 0.3874, 0.6298, 0.7757], ["C", "2i", 0.4009, 0.2404, -0.0041], ["C", "2i", 0.4216, 0.7561, 0.9048], ["C", "2i", 0.4674, 0.493, 0.2522], ["H", "2i", 0.0316, 0.553, 0.6873], ["H", "2i", 0.1485, 0.2236, 0.2274], ["H", "2i", 0.1213, 0.3619, 0.9451], ["H", "2i", 0.1829, 0.5886, 0.1765], ["H", "2i", 0.2333, 0.5515, 0.5638], ["H", "2i", 0.31, 0.8525, 0.9294], ["H", "2i", 0.3627, 0.0967, 0.5554], ["H", "2i", 0.379, 0.1424, 0.8956], ["H", "2i", 0.4915, 0.591, 0.3527], ["O", "2i", 0.0413, 0.2508, 0.6549], ["O", "2i", 0.4625, 0.8156, 0.5479], ["N", "2i", 0.1475, 0.7879, 0.6664], ["N", "2i", 0.2542, 0.034, 0.6078], ["F", "2i", 0.2532, 0.9238, 0.2113]], "relaxed_in": "r²SCAN+rVV10", "starting_structure": "a measured one from the Crystallography Open Database"}, "values": {"filled_shells": {"C 2p": {"electrons_per_atom": 2.6, "centre_eV": -4.82, "lower_mark_eV": -9.2, "upper_mark_eV": -0.7}, "H 1s": {"electrons_per_atom": 0.6, "centre_eV": -5.61, "lower_mark_eV": -9.2, "upper_mark_eV": -2.6}, "O 2p": {"electrons_per_atom": 4.6, "centre_eV": -3.22, "lower_mark_eV": -6.6, "upper_mark_eV": -0.8}, "N 2p": {"electrons_per_atom": 3.2, "centre_eV": -5.64, "lower_mark_eV": -10.1, "upper_mark_eV": -1.1}, "F 2p": {"electrons_per_atom": 5.2, "centre_eV": -6.05, "lower_mark_eV": -9.3, "upper_mark_eV": -3.5}}, "shares_within_0.3_eV_of_the_valence_band_top_percent": {"C 2p": 50, "O 2p": 20, "N 2p": 19, "F 2p": 8, "H 1s": 1, "the rest": 2}, "shares_within_0.3_eV_of_the_conduction_band_bottom_percent": {"C 2p": 66, "N 2p": 13, "O 2p": 13, "F 2p": 1, "the rest": 6}, "shares_of_the_highest_filled_state_percent": {"C 2p": 51, "N 2p": 20, "O 2p": 19, "F 2p": 7, "H 1s": 1, "the rest": 2}, "shares_of_the_lowest_empty_state_percent": {"C 2p": 66, "O 2p": 13, "N 2p": 13, "F 2p": 1, "H 1s": 1, "the rest": 7}}, "ground_state": {"method": "r²SCAN+rVV10", "program": "our DFT code", "energy_above_hull_meV_per_atom": 248, "magnetic_order": "none"}, "notes_on_the_results": {"notes": ["What a shell has below the lowest energy that is counted, as in the 2s bands of N, O and F, is left out, so its count can be short. That limit may run through a band here, so the marks and centres of N 2p may depend on it.", "The remaining notes are on the crystal's structure and ground state.", "Its volume ends 7% smaller than in the measured structure from which it began. The calculation leaves out thermal and zero-point expansion."]}, "run_times": {"this_property": ["Our DFT code, r²SCAN+rVV10 single point with density of states (50 atoms, 60 k-points, 420-point k-mesh for the density of states): 1.9 min on 16 vCPUs (AMD EPYC)."]}}